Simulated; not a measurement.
{"property": "formation energy and charge levels of a defect in a 2D semiconductor or insulator", "host": "monolayer WSe₂ (2H)", "formula": "WSe2", "defect": "Se on a site of W", "symbol": "Se_W", "series": ["Atoms on a site of W, in monolayer WSe₂, with what is put in changing", "Monolayers with Se on the site of a cation, with the host changing", "Se_W in monolayer WSe₂, with the biaxial strain changing"], "method": "Plane-wave PAW DFT in our DFT code, on a free-standing monolayer that repeats only in its plane, with no symmetry and no vibrations. r²SCAN+rVV10 made 79 rough relaxations in a cell of 48 sites at one k-point, from different sites, remade bonds, random moves and net spins, and from the lowest neutral shapes among 120 relaxations in the learned potential PET-MAD and in another. r²SCAN+rVV10 relaxed the lowest few at each charge in the main cell of 108 sites at Γ, and HSE06, which has no dispersion here, relaxed the lowest few of those, and each charge's shape at the next. r²SCAN+rVV10 also tried HSE06's lowest. rev-vdW-DF2 relaxed only r²SCAN+rVV10's lowest, or failing that HSE06's. Each of these three functionals has its own lattice, which is held. Forces were brought under 0.025 eV/Å. The charges from −2 to +2 were tried. The screened hybrid is a single point on HSE06's structure. It is r²SCAN with a share of exact exchange that follows the sheet's calculated screening, from 6% at short range to 100% at long range. Spin–orbit coupling is only in the values that name it, which are single points with any moment along the normal. Each listed charge's lowest state in the main cell was tested by our DFT code's search for lower electronic states. A charged cell is corrected to a lone defect by our own form of the dielectric-slab correction (after Komsa and others, Phys. Rev. X 4, 031044), with r²SCAN+rVV10's static polarisabilities and the far atoms' potentials. The large cell has 243 sites.", "lab_check_and_known_error": "This kind missed its lab check for levels, sites and ionisation energies, and passed it for the type of doping. The levels were measured by tunnelling in Mo and W dichalcogenides on substrates, while these sheets are free, and are themselves uncertain by 0.1 to 0.35 eV. With spin–orbit shifts added, HSE06's one-electron levels missed 21 measured depths by 0.30 eV on average (14% of the gap, against a mark of 10%), mostly by being shallower, and ordered 87% of clearly different pairs rightly. Its charge transition levels missed 12 by 0.29 eV (15%), the screened hybrid's by 0.27 (14%), and both ordered only 55% rightly. HSE06 had the measured type of doping in 24 of 26 cases, and the site, shape or spin in 10 of 14, some of them measured on thicker crystals, and two hosts' ionisation energies missed by 3% on average. Before doubtful measurements were set aside those were 25 of 29, 10 of 15 and, for three hosts, 6%. No formation energy was checked against a measurement. In r²SCAN+rVV10, and mostly in Mo and W dichalcogenides, a cell about twice as large moved formation energies and levels by 0.02 eV on average (under 1% of the mean energy or gap), though a shallow carrier's can move by 0.2. In that functional VASP repeated 49 formation energies to 0.02 eV on average (0.7% of their mean size), and 99 levels to under 0.01 eV (0.3% of the gap). In 59 cases from across this kind, a search with three times the starts found an HSE06 state that was over 0.1 eV lower (4% of a typical gap) at 10 of 195 charges, by up to 0.85 eV, though at none in a Mo or W dichalcogenide.", "definitions": "A defect counts as named while its guests stay near their sites and no other atom leaves its own by most of a bond. Other defects of the same atoms, such as swaps, weren't searched in full. Charge transition levels are thermodynamic, between the lowest shapes and spins found at each charge, and include the weakly screened energy of charging a sheet in vacuum. Of the band gaps, only the screened hybrid's and G₀W₀'s have that energy too, so a level just beyond another method's edge (a negative depth) can be inside a free sheet's gap. The screened hybrid's depths can be a few tenths of an eV too large, as its gap is mostly wider than G₀W₀'s and lacks spin–orbit coupling. A substrate or a dielectric would narrow the gap, and make donors and acceptors shallower. A carrier spreads over the cell if its mean weight on the outer half of the atoms is over 60% of that on all. A charge that is only such a carrier isn't counted, and a method that doesn't hold a charge has no value for its levels. A defect that is positive at mid-gap acts as a donor, and one that is negative as an acceptor, while a neutral one may still be a deep trap. There two charges are given where a level lies within 0.1 eV, and a neutral defect's spread carrier counts as given up. The screening length is 2π times the in-plane polarisability. One-electron levels are Kohn–Sham eigenvalues above that method's valence band, aligned by the far atoms with no charge correction. They're among the ten bands on either side of the last filled one, less those that spread over the cell. Without spin or spin–orbit coupling each holds two electrons. HSE06's solid reservoirs have r²SCAN+rVV10's cells, which are scaled to its own minimum unless they hold layers, chains or molecules. In a limit that is rich in one of the host's elements, the monolayer sets the other's, and no further compound is considered. A method in which the monolayer is unstable against its elements has no such limits. Heights count from the bent sheet, and nearest atoms are in Å from the defect's middle, with z along the normal. Moments are Hirshfeld's. A small v is a vacancy.", "notes": ["Se_W(0) has opposed moments in HSE06, which favours them, so it may be a broken-symmetry stand-in for the true spin state. Its largest moment is 0.3 μB there, and 0.0 in r²SCAN+rVV10.", "Se_W(-2) fits the model of its charge poorly, so its correction is less sure.", "In HSE06 the level to the charge +2 lies well inside the valence band, and isn't listed."], "host_values": {"lattice_constants_Å": {"HSE06": [3.287], "r²SCAN+rVV10": [3.299], "rev-vdW-DF2": [3.304]}, "bonds_in_HSE06_Å": {"W–Se": [2.52]}, "band_gap_eV": {"HSE06": 2.08, "screened hybrid": 2.58, "r²SCAN+rVV10": 1.7, "rev-vdW-DF2": 1.6, "r²SCAN+rVV10 with spin–orbit coupling": 1.41, "G₀W₀ from r²SCAN, on HSE06's structure": 2.35}, "valence_band_from_the_vacuum_eV": {"HSE06": -5.47, "screened hybrid": -5.77, "r²SCAN+rVV10": -5.34, "rev-vdW-DF2": -5.31, "r²SCAN+rVV10 with spin–orbit coupling": -5.09}, "static_screening_length_in_r²SCAN+rVV10_Å": 44.1, "formation_energy_eV_per_formula_unit": {"HSE06": -1.94, "r²SCAN+rVV10": -1.62, "rev-vdW-DF2": -1.48}}, "formation_energy_when_neutral_eV": {"from solid Se (P3_121) and bcc W": {"HSE06": 5.52, "r²SCAN+rVV10": 5.02, "rev-vdW-DF2": 4.68, "r²SCAN+rVV10 in the large cell": 5.03}, "W-rich": {"HSE06": 6.49, "r²SCAN+rVV10": 5.84, "rev-vdW-DF2": 5.42}, "Se-rich": {"HSE06": 3.57, "r²SCAN+rVV10": 3.4, "rev-vdW-DF2": 3.2}}, "charge_with_the_Fermi_level_at_mid_gap": {"HSE06": "0", "screened hybrid": "0", "r²SCAN+rVV10": "0", "rev-vdW-DF2": "0"}, "charges_stable_within_the_gap": {"HSE06": [1, 0, -1], "screened hybrid": [1, 0, -1]}, "charge_transition_levels": [{"transition": "(+1/0)", "from_the_vacuum_eV": {"HSE06": -5.27, "screened hybrid": -5.29, "r²SCAN+rVV10": -5.3, "rev-vdW-DF2": -5.37, "r²SCAN+rVV10 with spin–orbit coupling": -5.24, "r²SCAN+rVV10 in the large cell": -5.32}, "above_the_valence_band_eV": {"HSE06": 0.2, "screened hybrid": 0.47, "r²SCAN+rVV10": 0.05, "rev-vdW-DF2": -0.05, "r²SCAN+rVV10 with spin–orbit coupling": -0.15, "r²SCAN+rVV10 in the large cell": 0.02}, "below_the_conduction_band_eV": {"HSE06": 1.88, "screened hybrid": 2.1, "r²SCAN+rVV10": 1.65, "rev-vdW-DF2": 1.65, "r²SCAN+rVV10 with spin–orbit coupling": 1.56, "r²SCAN+rVV10 in the large cell": 1.68}}, {"transition": "(0/-1)", "from_the_vacuum_eV": {"HSE06": -4.18, "screened hybrid": -4.2, "r²SCAN+rVV10": -4.19, "rev-vdW-DF2": -4.19, "r²SCAN+rVV10 with spin–orbit coupling": -4.16, "r²SCAN+rVV10 in the large cell": -4.18}, "above_the_valence_band_eV": {"HSE06": 1.29, "screened hybrid": 1.57, "r²SCAN+rVV10": 1.16, "rev-vdW-DF2": 1.13, "r²SCAN+rVV10 with spin–orbit coupling": 0.93, "r²SCAN+rVV10 in the large cell": 1.16}, "below_the_conduction_band_eV": {"HSE06": 0.79, "screened hybrid": 1.01, "r²SCAN+rVV10": 0.55, "rev-vdW-DF2": 0.47, "r²SCAN+rVV10 with spin–orbit coupling": 0.48, "r²SCAN+rVV10 in the large cell": 0.54}}, {"transition": "(-1/-2)", "from_the_vacuum_eV": {"HSE06": -3.06, "screened hybrid": -3.08, "r²SCAN+rVV10": -3.1, "rev-vdW-DF2": -3.21, "r²SCAN+rVV10 with spin–orbit coupling": -3.09, "r²SCAN+rVV10 in the large cell": -3.13}, "above_the_valence_band_eV": {"HSE06": 2.41, "screened hybrid": 2.68, "r²SCAN+rVV10": 2.25, "rev-vdW-DF2": 2.1, "r²SCAN+rVV10 with spin–orbit coupling": 2.0, "r²SCAN+rVV10 in the large cell": 2.22}, "below_the_conduction_band_eV": {"HSE06": -0.33, "screened hybrid": -0.11, "r²SCAN+rVV10": -0.54, "rev-vdW-DF2": -0.5, "r²SCAN+rVV10 with spin–orbit coupling": -0.59, "r²SCAN+rVV10 in the large cell": -0.51}}], "agreement_of_the_methods": "HSE06, r²SCAN+rVV10 and rev-vdW-DF2 agree on the sign of the formation energy from the elements, and span 0.84 eV, or 15% of the largest. HSE06, screened hybrid, r²SCAN+rVV10 and rev-vdW-DF2 agree on its charge at mid-gap. From the vacuum, the 4 functionals' (+1/0) levels span 0.10 eV, or 5% of HSE06's gap. From the vacuum, the 4 functionals' (0/-1) levels span 0.02 eV, or 1% of HSE06's gap. From the vacuum, the 4 functionals' (-1/-2) levels span 0.15 eV, or 7% of HSE06's gap.", "states": [{"charge": 1, "method": "HSE06", "net_spin_μB": 1, "structure": "One Se lies 0.76 Å sideways from a site of W, with 4 Se at 2.51 Å and 2 W at 2.76 Å. From it, that site's other neighbours are 2 Se at 3.22 Å.", "largest_moments_μB": ["W 0.24", "W 0.23", "W 0.19", "W 0.18"], "Bader_charges_e": ["Se +0.18"], "one_electron_levels_in_the_gap_eV": {"HSE06": ["0.15: up, filled, 70% on W, 30% on Se", "0.85: up, empty, 50% on Se, 50% on W", "1.66: up, empty, 65% on W, 35% on Se", "2.07: up, empty, 63% on W, 37% on Se", "0.76: down, empty, 69% on W, 31% on Se", "1.22: down, empty, 56% on W, 44% on Se", "1.84: down, empty, 58% on W, 42% on Se"], "r²SCAN+rVV10 with spin–orbit coupling": ["0.24: empty", "0.40: empty", "0.63: empty", "1.09: empty", "1.20: empty"]}, "charge_correction_eV": 0.73, "nearest_atoms": ["Se 0.00 0.00 0.00", "Se 1.83 -0.26 1.70", "Se 1.83 -0.26 -1.70", "Se -1.84 -0.26 1.70", "Se -1.84 -0.26 -1.70", "Se 0.00 2.77 1.63", "Se 0.00 2.77 -1.63", "W 1.70 -2.17 0.00", "W -1.71 -2.17 0.00", "W -1.62 3.72 0.00", "W 1.62 3.71 0.00", "W 3.42 0.72 0.00", "W -3.43 0.71 0.00", "Se 0.00 -3.06 1.67", "Se 0.00 -3.06 -1.67"], "next_states_found": [{"higher_by_eV": {"HSE06": 0.31}, "net_spin_μB": 3, "structure": "One Se lies 0.79 Å sideways from a site of W, with 4 Se at 2.52 Å and 2 W at 2.73 Å. From it, that site's other neighbours are 2 Se at 3.17 Å."}]}, {"charge": 0, "method": "HSE06", "net_spin_μB": 0, "structure": "One Se lies 0.77 Å sideways from a site of W, with 4 Se at 2.51 Å and 2 W at 2.75 Å. From it, that site's other neighbours are 2 Se at 3.21 Å.", "largest_moments_μB": ["W 0.33", "W -0.33", "W -0.15", "W 0.15"], "Bader_charges_e": ["Se +0.18"], "one_electron_levels_in_the_gap_eV": {"HSE06": ["0.04: up, filled, 91% on Se, 9% on W", "0.30: up, filled, 66% on W, 34% on Se", "1.23: up, empty, 57% on W, 44% on Se", "1.84: up, empty, 59% on W, 41% on Se", "0.04: down, filled, 91% on Se, 9% on W", "0.30: down, filled, 66% on W, 34% on Se", "1.23: down, empty, 56% on W, 44% on Se", "1.84: down, empty, 59% on W, 41% on Se"], "r²SCAN+rVV10 with spin–orbit coupling": ["0.12 (×2): filled", "0.63 (×2): empty", "1.17 (×2): empty"]}, "nearest_atoms": ["Se 0.00 0.00 0.00", "Se 1.83 -0.24 1.70", "Se 1.83 -0.23 -1.70", "Se -1.83 -0.24 -1.70", "Se -1.83 -0.24 1.70", "Se 0.00 2.76 -1.63", "Se 0.00 2.76 1.63", "W 1.72 -2.14 0.00", "W -1.72 -2.14 0.00", "W -1.63 3.70 0.00", "W 1.63 3.70 0.00", "W 3.41 0.76 0.00", "W -3.41 0.76 0.00", "Se 0.00 -3.03 -1.66", "Se 0.00 -3.03 1.66"], "next_states_found": [{"higher_by_eV": {"HSE06": 0.12}, "net_spin_μB": 2, "structure": "One Se lies 0.72 Å sideways from a site of W, with 4 Se at 2.51 Å and 2 W at 2.77 Å. From it, that site's other neighbours are 2 Se at 3.21 Å."}]}, {"charge": -1, "method": "HSE06", "net_spin_μB": 1, "structure": "One Se lies 0.76 Å sideways from a site of W, with 4 Se at 2.51 Å and 2 W at 2.75 Å. From it, that site's other neighbours are 2 Se at 3.19 Å.", "largest_moments_μB": ["W 0.40", "W 0.39", "Se 0.10", "Se 0.10", "W -0.09", "W -0.09"], "Bader_charges_e": ["Se +0.20"], "one_electron_levels_in_the_gap_eV": {"HSE06": ["0.08: up, filled, 91% on Se, 9% on W", "0.33: up, filled, 69% on W, 31% on Se", "0.73: up, filled, 52% on W, 48% on Se", "1.94: up, empty, 57% on W, 43% on Se", "0.32: down, filled, 91% on Se, 9% on W", "0.62: down, filled, 69% on W, 31% on Se", "1.56: down, empty, 53% on W, 47% on Se", "1.92: down, empty, 58% on W, 42% on Se"], "r²SCAN+rVV10 with spin–orbit coupling": ["0.12: filled", "0.17: filled", "0.36: filled", "0.55: filled", "0.99: empty", "1.28 (×2): empty"]}, "charge_correction_eV": 0.75, "nearest_atoms": ["Se 0.00 0.00 0.00", "Se -1.81 -0.24 1.71", "Se 1.82 -0.24 1.71", "Se -1.82 -0.24 -1.71", "Se 1.82 -0.24 -1.71", "Se 0.00 2.74 1.64", "Se 0.00 2.74 -1.64", "W -1.73 -2.14 0.00", "W 1.73 -2.14 0.00", "W -1.63 3.67 0.00", "W 1.64 3.67 0.00", "W -3.41 0.75 0.00", "W 3.41 0.75 0.00", "Se 0.00 -3.03 1.65", "Se 0.00 -3.03 -1.65"]}, {"charge": -2, "method": "HSE06", "net_spin_μB": 0, "structure": "One Se lies 0.71 Å sideways from a site of W, with 4 Se at 2.50 Å and 2 W at 2.77 Å. From it, that site's other neighbours are 2 Se at 3.16 Å.", "Bader_charges_e": ["Se +0.24"], "one_electron_levels_in_the_gap_eV": {"HSE06": ["0.12: filled, 58% on Se, 42% on W", "0.42: filled, 90% on Se, 10% on W", "0.62: filled, 69% on W, 31% on Se", "1.16: filled, 52% on W, 48% on Se", "2.03: empty, 59% on W, 41% on Se"], "r²SCAN+rVV10 with spin–orbit coupling": ["0.26 (×2): filled", "0.42 (×2): filled", "0.91 (×2): filled", "1.37 (×2): empty"]}, "charge_correction_eV": 3.02, "nearest_atoms": ["Se 0.00 0.00 0.00", "Se -1.81 -0.27 1.71", "Se 1.81 -0.27 1.71", "Se -1.81 -0.27 -1.71", "Se 1.80 -0.27 -1.71", "Se 0.00 2.68 1.67", "Se 0.00 2.68 -1.67", "W 1.73 -2.16 0.00", "W -1.73 -2.17 0.00", "W -1.66 3.60 0.00", "W 1.65 3.60 0.00", "W -3.42 0.71 0.00", "W 3.42 0.71 0.00", "Se 0.00 -3.06 1.65", "Se 0.00 -3.06 -1.65"], "next_states_found": [{"higher_by_eV": {"HSE06": 0.05}, "net_spin_μB": 0, "structure": "One Se lies 0.81 Å sideways from a site of W, with 2 Se at 2.48 Å and 2 W at 2.63 Å. From it, that site's other neighbours are 4 Se at 2.97 Å."}, {"higher_by_eV": {"HSE06": 0.32}, "net_spin_μB": 2, "structure": "One Se lies 0.93 Å sideways from a site of W, with 4 Se at 2.55 Å and 2 W at 2.65 Å. From it, that site's other neighbours are 2 Se at 3.31 Å."}]}], "lowest_neutral_shapes_of_the_search": [{"method": "r²SCAN+rVV10, roughly, in the small cell", "above_the_lowest_eV": 0.0, "net_spin_μB": 0, "structure": "One Se lies 0.78 Å sideways from a site of W, with 4 Se at 2.52 Å and 2 W at 2.75 Å. From it, that site's other neighbours are 2 Se at 3.17 and 3.22 Å."}, {"method": "r²SCAN+rVV10, roughly, in the small cell", "above_the_lowest_eV": 0.62, "net_spin_μB": 0, "structure": "One Se lies 0.72 Å sideways from a site of W, with 2 Se at 2.48 Å and 2 W at 2.66 and 2.70 Å. From it, that site's other neighbours are 4 Se at 2.95 (×3) and 2.97 Å."}], "run_times": ["r²SCAN+rVV10 single point in our DFT code (48 atoms): 18 s on 4 vCPUs (AMD EPYC).", "r²SCAN+rVV10 rough relaxations of the search, up to eight in turn, in our DFT code, 17 runs (48 atoms): 34 to 1,366 s each on 4 vCPUs (AMD EPYC, Intel Xeon).", "relaxations with a learned potential, and not DFT (48 atoms): 7 s on one shared H100.", "relaxations with the learned potential PET-MAD, and not DFT (48 atoms): 101 s on 16 vCPUs (AMD EPYC).", "r²SCAN+rVV10 single point in our DFT code, 7 runs (108 atoms): 27 to 71 s each on 16 vCPUs (AMD EPYC).", "r²SCAN+rVV10 relaxation in our DFT code, 11 runs (108 atoms): 51 to 125 s each on 16 vCPUs (AMD EPYC).", "HSE06 single point in our DFT code (108 atoms): 14 s on one H200.", "HSE06 relaxation in our DFT code, 10 runs (108 atoms): 144 to 597 s each on 16 vCPUs (AMD EPYC).", "HSE06 search for a lower electronic state in our DFT code, 6 runs (108 atoms): 1,166 to 1,841 s each on 16 vCPUs (AMD EPYC).", "r²SCAN+rVV10 search for a lower electronic state in our DFT code, 6 runs (108 atoms): 183 to 718 s each on 16 vCPUs (AMD EPYC, Intel Xeon).", "screened hybrid single point in our DFT code (108 atoms): 24 s on one H100.", "screened hybrid single point with a search for a lower electronic state in our DFT code, 2 runs (108 atoms): 1,835 to 2,578 s each on 16 vCPUs (AMD EPYC).", "rev-vdW-DF2 single point in our DFT code (108 atoms): 27 s on 16 vCPUs (AMD EPYC).", "rev-vdW-DF2 relaxation with a search for a lower electronic state in our DFT code, 5 runs (108 atoms): 52 to 152 s each on 16 vCPUs (AMD EPYC).", "r²SCAN+rVV10 spin–orbit single point in our DFT code (108 atoms): 14 s on one H100.", "r²SCAN+rVV10 spin–orbit single point with a search for a lower electronic state in our DFT code, 5 runs (108 atoms): 186 to 755 s each on 32 vCPUs (AMD EPYC).", "r²SCAN+rVV10 single point in our DFT code (243 atoms): 13 s on one H200.", "r²SCAN+rVV10 relaxation in our DFT code, 5 runs (243 atoms): 140 to 311 s each on 32 vCPUs (AMD EPYC).", "screened hybrid single point with a search for a lower electronic state in our DFT code, in which at least one calculation stopped for want of memory, 3 runs (108 atoms): 1,623 to 2,583 s each on 16 vCPUs (AMD EPYC).", "screened hybrid single point with a search for a lower electronic state in our DFT code, 3 runs (108 atoms): 106 to 131 s each on one H200."]}